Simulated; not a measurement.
{"formula": "Ce2AuSi3", "space_group": "P-6m2", "property": "magnetic ground state among collinear orders", "method": {"name": "r²SCAN", "program": "dft", "known_error": "On compounds of Ce, Yb and the actinides in our tests, it told rightly whether a magnet has a net moment or is an antiferromagnet in 29 of 41, and gave moments to 30 of 43 that have no magnetic order. Its competing phases and elements may have used any of our builds. Put on one zero, their energies agreed within 0.13 meV per atom in nine of ten, but about one magnetic run in fifty ended in another state."}, "notes": ["The moments are spins alone, and a site's is that within a sphere whose radius is about 0.4 of its atom's shortest bond.", "The values with spin–orbit coupling rest on a further run, with no atom moved and the spins started along c. All the others leave it out. A small change in Ce's spin doesn't show that the coupling matters little.", "r²SCAN leaves the 4f electron of trivalent Ce at the Fermi level, which can make an insulator a metal. A partly filled 4f shell has several states in r²SCAN, and a calculation can end in one that is up to 0.1 eV per atom above the lowest.", "r²SCAN can give a metal moments that are too large, or that the real one lacks, and can choose the wrong order.", "The moment on Ce is the spin alone, without the orbital moment, which opposes the spin and is usually larger."], "caution": "Some of these results are doubtful; see the notes after them.", "values": {"magnetic_order": "antiferromagnetic", "kind_of_order_is_decided_in_this_method": false, "net_moment_μB_per_formula_unit": 0.0, "site_moments_μB": {"Ce": [0.84, -0.84]}, "with_spin_orbit": {"sizes_of_spin_moments_μB": {"Ce": 0.81}}, "without_it_on_the_same_k_points": {"sizes_of_spin_moments_μB": {"Ce": 0.85}}, "list_of_orders_from_another_structure_or_filling": [{"order": "the ground state's order (spins opposed in none of the Ce–Ce pairs at 4.11 Å, 2/3 at 4.20 Å and none at 4.28 Å)", "energy_meV_per_magnetic_atom": -89}, {"order": "spins opposed in all of the Ce–Ce pairs at 4.11 Å, 2/3 at 4.20 Å and all at 4.28 Å", "energy_meV_per_magnetic_atom": -86}, {"order": "spins opposed in none of the Ce–Ce pairs at 4.11 Å, 2/3 at 4.20 Å and all at 4.28 Å", "energy_meV_per_magnetic_atom": -85}, {"order": "spins opposed in all of the Ce–Ce pairs at 4.11 Å, 2/3 at 4.20 Å and none at 4.28 Å", "energy_meV_per_magnetic_atom": -84}, {"order": "parallel spins", "energy_meV_per_magnetic_atom": 0}]}, "structure": {"cell": {"a": 4.202, "c": 8.38}, "sites": [["Ce", "2g", 0, 0, 0.2553], ["Au", "1c", "1/3", "2/3", 0], ["Si", "1d", "1/3", "2/3", 0.5], ["Si", "1e", "2/3", "1/3", 0], ["Si", "1f", "2/3", "1/3", 0.5]], "relaxed_in": "r²SCAN", "starting_structure": "a calculated one, made by putting other elements into a structure from the Materials Project or the Crystallography Open Database and relaxing it with the learned potential PET-OMat"}, "ground_state": {"method": "r²SCAN", "program": "dft", "energy_above_hull_meV_per_atom": 54}, "notes_on_the_results": {"notes": ["By their coarse meshes of k-points, the list's energies can be several meV off.", "The runs in the list of orders had another structure, spin state or filling of the orbitals than the ground state, so their energies don't measure the coupling of its spins.", "The crystal lies 54 meV per atom above another structure of this formula, one from OQMD in space group Fmmm.", "The magnetic order is undecided, since the lowest states are too close to rank with confidence. One of them has a net moment of 1.7 μB per formula unit, and the values are for another. Spins are parallel out to 4.10 Å, and opposed in 2/3 of the Ce–Ce pairs at 4.20 Å and in none at 4.28 Å. The spins form alternating (100) layers, 3.6 Å apart.", "This is the lowest state found from nine collinear starts. The list's distances and energies, per Ce, are from rougher runs with fewer k-points, on the structure to which parallel spins first relaxed. With the two compared states relaxed and with the full k-points, this state lies 2.1 meV per Ce below parallel spins. The list leaves out further states, from −7.7 up.", "Parallel spins gain 20 meV per Ce by a distortion that changes the crystal's symmetry, to which an opposed order led, and the comparison allows for that. Much of that gain may come from another filling of the f orbitals, and not from the atoms' moves.", "The list's differences are far larger than the final runs', so its states probably have other fillings of the orbitals, and those differences aren't couplings of the spins."]}}